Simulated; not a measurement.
{"formula": "K2UTiS6", "space_group": "Cm", "property": "band gap", "method": {"name": "HSE06, without phonons or spin–orbit coupling, but for the values that name the coupling", "program": "dft", "known_error": "In our three tests on gaps that end in an empty f level, HSE06 without spin–orbit coupling lay 0 to 1.1 eV above the measured optical gap."}, "notes": ["HSE06's band edges were sought on its k-mesh, at points where the ground state's bands lie at or near their edges, and where its own levels pointed to a narrower gap. So a place that symmetry doesn't fix is usually taken from those bands, and is only rough.", "The change that spin–orbit coupling makes to the gap is from HSE06 made self-consistent with it.", "Coordinates of k are in the reciprocal axes of the conventional cell.", "The remaining notes are on the crystal's structure and ground state.", "The ground state's two gaps alone don't show whether spin–orbit coupling has inverted the bands."], "structure": {"cell": {"a": 9.894, "b": 9.898, "c": 7.001, "beta": 134.83}, "sites": [["K", "4b", 0, 0.2494, 0], ["U", "2a", 0.4872, 0, 0.4828], ["Ti", "2a", 0.9734, 0, 0.4713], ["S", "2a", 0.227, 0, 0.4644], ["S", "2a", 0.2639, 0, 0.9862], ["S", "2a", 0.7357, 0, 0.0157], ["S", "2a", 0.7808, 0, 0.549], ["S", "4b", 0.0112, 0.2463, 0.511]], "relaxed_in": "r²SCAN", "starting_structure": "a calculated one from the Alexandria database"}, "values": {"band_gap_eV": 0.92, "gap_type": "indirect", "valence_top_at": "near k = (0.01, 0, 0.15)", "conduction_bottom_at": "zone-boundary point k = (0.5, 0.5, 0)", "least_direct_gap_eV": 1.04, "least_direct_gap_at": "Γ", "band_gap_with_spin_orbit_eV": 0.79, "least_direct_gap_with_spin_orbit_eV": 0.91}, "ground_state": {"method": "r²SCAN", "program": "dft", "energy_above_hull_meV_per_atom": 93, "band_gap_eV": 0.41, "band_gap_with_spin_orbit_eV": 0.27, "magnetic_order": "none"}, "run_times": {"this_property": ["HSE06 single point with band energies, 4 runs (10 atoms): from 59 s (3×3×3 k-mesh, bands at 7 k-points) to 2.3 min (4×4×4 k-mesh, bands at 2 k-points) on 16 vCPUs (Intel Xeon), summing to 6.2 min.", "HSE06 single point, 3 runs (10 atoms): from 42 s (3×3×3 k-mesh) to 77 s (48 k-points) on 16 vCPUs (Intel Xeon), summing to 3.3 min.", "HSE06+SOC single point with band energies, 4 runs (10 atoms, 48 k-points): from 10 min (bands at 1 k-point) to 68 min (bands at 16 k-points) on 16 vCPUs (Intel Xeon), summing to 2.6 h.", "Together these used 43 vCPU-hours."]}}